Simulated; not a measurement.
{"formula": "RbMnCmWO6", "space_group": "P2_1", "property": "electric field gradients and quadrupole couplings", "method": {"name": "r²SCAN+U (U = 1.7 eV on Mn and 3 eV on W)", "program": "dft", "known_error": "In our tests on 74 crystals, none a known magnet or with a U, 83 quadrupole couplings lay typically 10% from the measured ones, but small ones can be far off, and in four salts with nearly degenerate d orbitals Fe's Mössbauer splittings were mostly 1.6 to 3 times too large."}, "notes": ["The gradients are for atoms at rest. Vzz is the tensor's principal value of largest size. A coupling is the size of eQVzz/h, for the isotope's tabulated quadrupole moment Q (Stone, IAEA, INDC(NDS)-0833, 2021). A site's number counts its element's sites in the structure's order.", "Spin–orbit coupling is left out, which can move the gradients at and beside Cm and W. In our tests it moved some heavy elements' by next to nothing, and Bi's in Bi₂Se₃ by over half.", "We haven't compared a gradient at W with measurement, so the known error doesn't cover it.", "The gradients are those of the magnetic state, whose order, uneven filling of the orbitals or slight distortion can give a site a gradient or an asymmetry that the structure's symmetry forbids. Where it makes a site's atoms differ, the largest is given. An NQR line leaves out the hyperfine field of that order, which would split it.", "The remaining notes are on the crystal's structure and ground state.", "Nearly all the compounds of Cm from which the hull is built are copies of like elements' compounds, so a missing competing phase is likelier than usual.", "In our tests on oxides, the gap in r²SCAN with a U missed measured ones by 0.5 eV on average, and was about as often too wide as too narrow.", "r²SCAN+U can choose the wrong magnetic order, or give one to a crystal that really has none."], "caution": "Some of these results are doubtful; see the notes after them.", "values": {"sites": {"Rb": {"Vzz_1e21_V_per_m2": -2.77, "asymmetry": 0.99, "isotope": "87Rb", "quadrupole_coupling_size_MHz": 8.94, "highest_NQR_line_MHz": 5.15}, "Mn": {"Vzz_1e21_V_per_m2": 5.78, "asymmetry": 0.2, "Vzz_axis": "towards a neighbouring O", "isotope": "55Mn", "quadrupole_coupling_size_MHz": 46.1, "highest_NQR_line_MHz": 13.7}, "Cm": {"Vzz_1e21_V_per_m2": null}, "W": {"Vzz_1e21_V_per_m2": 5.85, "asymmetry": 0.99}, "O1": {"Vzz_1e21_V_per_m2": 2.47, "asymmetry": 0.26, "isotope": "17O", "quadrupole_coupling_size_MHz": 1.53, "highest_NQR_line_MHz": 0.453}, "O2": {"Vzz_1e21_V_per_m2": 3.71, "asymmetry": 0.39, "isotope": "17O", "quadrupole_coupling_size_MHz": 2.3, "highest_NQR_line_MHz": 0.67}, "O3": {"Vzz_1e21_V_per_m2": 2.68, "asymmetry": 0.47, "isotope": "17O", "quadrupole_coupling_size_MHz": 1.66, "highest_NQR_line_MHz": 0.478}, "O4": {"Vzz_1e21_V_per_m2": -0.96, "asymmetry": 0.51, "isotope": "17O", "quadrupole_coupling_size_MHz": 0.593, "highest_NQR_line_MHz": 0.17}, "O5": {"Vzz_1e21_V_per_m2": 3.35, "asymmetry": 0.1, "isotope": "17O", "quadrupole_coupling_size_MHz": 2.07, "highest_NQR_line_MHz": 0.621}, "O6": {"Vzz_1e21_V_per_m2": 3.93, "asymmetry": 0.32, "isotope": "17O", "quadrupole_coupling_size_MHz": 2.43, "highest_NQR_line_MHz": 0.715}}}, "structure": {"cell": {"a": 5.477, "b": 5.578, "c": 9.382, "beta": 92.25}, "sites": [["Rb", "2a", 0.2342, 0, 0.0104], ["Mn", "2a", 0.255, 0.5082, 0.7052], ["Cm", "2a", 0.2627, 0.0478, 0.4999], ["W", "2a", 0.2269, 0.499, 0.2683], ["O", "2a", 0.053, 0.186, 0.7382], ["O", "2a", 0.0544, 0.2065, 0.2595], ["O", "2a", 0.1534, 0.4679, 0.4912], ["O", "2a", 0.2935, 0.5101, 0.0834], ["O", "2a", 0.4396, 0.7636, 0.335], ["O", "2a", 0.4881, 0.7918, 0.6639]], "relaxed_in": "r²SCAN+U (U = 1.7 eV on Mn and 3 eV on W)", "starting_structure": "a guess, made by putting other elements into another crystal's structure, with its cell estimated from like compounds, by learned potentials and a fit to DFT's volumes"}, "ground_state": {"method": "r²SCAN+U", "program": "dft", "energy_above_hull_meV_per_atom": 12, "magnetic_order": "ferrimagnetic", "kind_of_order_is_decided_in_this_method": false}, "notes_on_the_results": {"notes": ["In 10²¹ V/m², Vzz comes out as −23.4 (asymmetry 0.29) at Cm. That isn't given as a value, since the f shell may be partly filled, and this calculation can't be relied on for which of its orbitals are filled.", "By Löwdin's projections, Mn's d orbitals hold 5.23 electrons, and dxy + dx²−y² − (dxz + dyz)/2 − dz² is +0.03, with z along the axis of Vzz. These counts move charge from anions to cations, so they compare only between sites with like neighbours, and to about 0.03 electron. A positive imbalance makes Vzz more positive, but uneven p orbitals, which aren't counted, often outweigh it.", "Where the asymmetry is near 1, Vzz's sign and axis say little.", "The remaining notes are on the crystal's structure and ground state.", "The magnetic order is undecided, since the lowest states are too close to rank with confidence."]}, "run_times": {"this_property": ["r²SCAN+U single point with electric field gradients (20 atoms, 128 k-points, spin-polarised): 2.4 min on 16 vCPUs (Intel Xeon).", "r²SCAN+U single point (20 atoms, 128 k-points, spin-polarised): 2.3 min on 16 vCPUs (Intel Xeon).", "Together these used 75 vCPU-minutes."]}}